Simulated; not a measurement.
{"formula": "PdNb3S6", "space_group": "R-3", "property": "relaxed structure and formation energy", "method": {"name": "r²SCAN", "program": "dft", "known_error": "On compounds other than oxides and halides in our tests, it missed measured formation enthalpies by 0.06 eV per atom and volumes by 1.6% on average. Its competing phases and elements may have used any of our builds. Put on one zero, their energies agreed within 0.13 meV per atom in nine of ten, but about one magnetic run in fifty ended in another state."}, "notes": ["A learned potential took the relaxation's first steps, and DFT finished it. No distortion of lower symmetry was looked for, except any that an order of spins or orbitals brings, so the crystal may be unstable against one.", "The hull is built from a list of measured and predicted phases of these elements, in the same method. Most of those were relaxed by a learned potential and then loosely by DFT, which in a few left the potential's cell as it was.", "In our tests the cohesive energies of 22 transition metals missed by 0.4 eV per atom on average, and a compound carries its elements' errors in proportion.", "The states at the Fermi level are averaged over about 0.1 eV.", "A label such as Nb1 counts that element's sites, in the structure's order.", "The formation energy is relative to fcc Pd (ferromagnetic in r²SCAN, unlike the real metal; the moments lower that metal by about 10 meV per Pd atom), bcc Nb and orthorhombic S₈."], "caution": "Some of these results are doubtful; see the notes after them.", "structure": {"cell": {"a": 5.919, "c": 18.315}, "sites": [["Pd", "3a", 0, 0, 0], ["Nb", "3b", 0, 0, 0.5], ["Nb", "6c", 0, 0, 0.1689], ["S", "18f", 0.0012, 0.3389, 0.0836]], "relaxed_in": "r²SCAN", "before_relaxation": {"source": "a calculated one from the Alexandria database", "space_group": "R-3", "cell": {"a": 5.904, "c": 18.613}, "sites": [["Pd", "3a", 0, 0, 0], ["Nb", "3b", 0, 0, 0.5], ["Nb", "6c", 0, 0, 0.1676], ["S", "18f", 0.0004, 0.3399, 0.0834]]}}, "values": {"formation_energy_eV_per_atom": -1.052, "energy_above_hull_meV_per_atom": 90, "cohesive_energy_eV_per_atom": 5.16, "band_gap_eV": 0.0, "states_at_fermi_level_per_eV_per_atom": 0.73, "unenhanced_sommerfeld_coefficient_mJ_per_K2_per_mol_of_atoms": 1.72, "density_g_per_cm3": 5.18, "volume_Å3_per_atom": 18.52, "magnetic_order": "ferromagnetic", "kind_of_order_is_decided_in_this_method": false, "net_moment_μB_per_formula_unit": 0.31, "dimensions_of_bonding": 3, "is_polar": false, "nearest_neighbours_Å": {"Nb–S": 2.46, "Pd–S": 2.52}, "neighbours": {"Pd": "6 S at 2.52 Å and 2 Nb at 3.09 Å [PdS₆ octahedron, angles 87 to 93°]", "Nb1": "6 S at 2.48 Å [NbS₆ octahedron, angles 86 to 94°]", "Nb2": "6 S (3 at 2.46 and 3 at 2.54 Å) and 1 Pd at 3.09 Å [NbS₆ octahedron, angles 86 to 94°]", "S": "3 Nb (1 at 2.46, 1 at 2.48 and 1 at 2.54 Å) and 1 Pd at 2.52 Å"}, "shortest_distances_of_other_pairs_Å": {"Nb–Nb": 3.42}, "lowest_mixture_of_other_formulas": [{"formula": "Nb3S5", "space_group": "P1", "share_of_atoms": 0.8, "formation_energy_eV_per_atom": -1.31, "structure_is_from": "the Materials Project"}, {"formula": "PdS", "space_group": "P4_2/m", "share_of_atoms": 0.2, "formation_energy_eV_per_atom": -0.467, "structure_is_from": "the Materials Project"}], "energy_above_that_mixture_meV_per_atom": 90}, "notes_on_the_results": {"notes": ["Through its 6 S, Pd shares faces with 2 Nb, and corners with 12 Nb. Through its 6 S, Nb1 shares edges with 6 Nb, and corners with 6 Pd. Through its 6 S, Nb2 shares a face with 1 Pd, edges with 6 Nb, and corners with 3 Pd.", "Another structure of this formula, one from OQMD in space group P6_322, lies 85 meV per atom below the crystal. That structure has a formation energy of −1.136 eV per atom and 18.2 Å³ per atom, and is listed with 20 atoms in its primitive cell. On its own mesh of k-points, that structure's gap is zero in r²SCAN.", "The magnetic order is undecided, since the lowest states are too close to rank with confidence. DFT often gives a metal weak moments that the real one lacks, so this one's may not be real."]}, "run_times": {"relaxation_and_ground_state": ["The learned potential PET-MAD, first guess at the structure, which DFT may not use (10 atoms): 8 s on 4 vCPUs (AMD EPYC).", "r²SCAN single point, 7 runs (10 atoms): from 10 s (196 k-points, light settings) to 57 s (196 k-points, spin-polarised, light settings) on 4 vCPUs (Intel Xeon), summing to 2.5 min.", "r²SCAN single point, 7 runs: from 17 s to 38 s (both of those: 20 atoms, 100 k-points, spin-polarised, light settings) on 16 vCPUs (Intel Xeon), summing to 3.5 min.", "r²SCAN relaxation (10 atoms, 200 k-points, 7 steps): 8 s on 16 vCPUs (Intel Xeon).", "r²SCAN single point with band energies (10 atoms, 648 k-points, bands at 246 k-points, spin-polarised): 28 s on 16 vCPUs (Intel Xeon).", "Together these used 77 vCPU-minutes."]}}